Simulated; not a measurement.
{"series": "P in place of Al at the grain boundaries of IrAl (CsCl type)", "what_changes": "the boundary", "about": "These values are gathered from the members' own records, and the series may have further members that aren't given here. A pair of members is compared in the methods that have both. The methods disagree on it if two put it in opposite orders, each by more than any stated margin, and it's otherwise too close to tell if one is within that margin. Signs are counted likewise. A percentage is null where the mean size is within the margin. Agreement between methods doesn't show that they're right.", "quantities": [{"quantity": "segregation energy, in eV: the guest's lowest form at the boundary less its lowest in the bulk, so negative where it's bound", "methods_and_checks": ["r²SCAN relaxations, from a learned potential's search, with the other methods as single points on those structures, scaled to their own lattices. They're at 0 K, with one guest in a small periodic cell. A guest is kept to its named sort of site, in the bulk too, though it may prefer another. In our tests on 6 cases in conducting compounds, twice the area moved the lowest segregation energy by 0.03 eV on average (3% of the mean size, and at most 0.05 eV), and the change in the work of separation by 0.02 eV on average (2% of the mean size, and at most 0.03 eV). Harder searches on other potentials found a form over 0.05 eV lower, in the bulk or at the boundary, in 1 of 20 random cases, and on the faces in 1 of 20. The wider cells were of NiAl, RuAl and TiN, the searches were in those, ZrN and TaN, and neither had a silicide or an antisite. Too few measurements could be compared to pass or fail our segregation energies in conducting compounds. Against the only one, a loosely measured free energy in NiAl, r²SCAN bound the guest too strongly, by 438% of the measured size."], "members": [{"member": "Σ3 (112)[1-10] symmetric tilt boundary", "r²SCAN": -1.18, "PBEsol": -0.94, "RPBE": -0.88}, {"member": "Σ5 (310)[001] symmetric tilt boundary", "r²SCAN": -2.3, "PBEsol": -1.93, "RPBE": -1.87}, {"member": "Σ3 (111)[1-10] symmetric tilt boundary", "r²SCAN": -2.35, "PBEsol": -1.9, "RPBE": -1.86}], "agreement": {"margin": 0.05, "all methods": {"on_each_member's_sign": {"agree": 3, "disagree": 0}, "on_each_pair's_order": {"agree": 2, "disagree": 0, "too_close_to_tell": 1}}, "PBEsol against r²SCAN": {"on_each_member's_sign": {"agree": 3, "disagree": 0}, "on_each_pair's_order": {"agree": 2, "disagree": 0, "too_close_to_tell": 1}, "mean_difference": 0.353, "mean_absolute_difference_as_percent_of_the_mean_size": 18.2, "mean_absolute_difference_in_changes_between_members_as_percent_of_their_mean_size": 17.9}, "RPBE against r²SCAN": {"on_each_member's_sign": {"agree": 3, "disagree": 0}, "on_each_pair's_order": {"agree": 2, "disagree": 0, "too_close_to_tell": 1}, "mean_difference": 0.407, "mean_absolute_difference_as_percent_of_the_mean_size": 20.9, "mean_absolute_difference_in_changes_between_members_as_percent_of_their_mean_size": 16.2}}}, {"quantity": "change in the ideal work of separation, in eV for each guest, when the boundary is parted into two free faces, with the guest in its lowest form on or just under either face", "methods_and_checks": ["r²SCAN relaxations, from a learned potential's search, with the other methods as single points on those structures, scaled to their own lattices. They're at 0 K, with one guest in a small periodic cell. A guest is kept to its named sort of site, in the bulk too, though it may prefer another. In our tests on 6 cases in conducting compounds, twice the area moved the lowest segregation energy by 0.03 eV on average (3% of the mean size, and at most 0.05 eV), and the change in the work of separation by 0.02 eV on average (2% of the mean size, and at most 0.03 eV). Harder searches on other potentials found a form over 0.05 eV lower, in the bulk or at the boundary, in 1 of 20 random cases, and on the faces in 1 of 20. The wider cells were of NiAl, RuAl and TiN, the searches were in those, ZrN and TaN, and neither had a silicide or an antisite. Too few measurements could be compared to pass or fail our changes to cohesion in conducting compounds. r²SCAN had the right sign for 0 of 2 guests that mechanical tests find to strengthen NiAl's boundaries, or for 2 of 2 with the guest left where the cut finds it. No other compound was checked."], "members": [{"member": "Σ3 (112)[1-10] symmetric tilt boundary", "r²SCAN": -2.46, "PBEsol": -2.06, "RPBE": -2.1}, {"member": "Σ5 (310)[001] symmetric tilt boundary", "r²SCAN": -1.65, "PBEsol": -1.43, "RPBE": -1.54}, {"member": "Σ3 (111)[1-10] symmetric tilt boundary", "note": "So its faces are metastable, and the value of a guest that disturbs them is unsure by up to about 0.3 eV.", "r²SCAN": -1.95, "PBEsol": -1.71, "RPBE": -1.71}], "agreement": {"margin": 0.05, "all methods": {"on_each_member's_sign": {"agree": 3, "disagree": 0}, "on_each_pair's_order": {"agree": 3, "disagree": 0}}, "PBEsol against r²SCAN": {"on_each_member's_sign": {"agree": 3, "disagree": 0}, "on_each_pair's_order": {"agree": 3, "disagree": 0}, "mean_difference": 0.287, "mean_absolute_difference_as_percent_of_the_mean_size": 14.2, "mean_absolute_difference_in_changes_between_members_as_percent_of_their_mean_size": 22.2}, "RPBE against r²SCAN": {"on_each_member's_sign": {"agree": 3, "disagree": 0}, "on_each_pair's_order": {"agree": 3, "disagree": 0}, "mean_difference": 0.237, "mean_absolute_difference_as_percent_of_the_mean_size": 11.7, "mean_absolute_difference_in_changes_between_members_as_percent_of_their_mean_size": 30.9}}}]}